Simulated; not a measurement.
{"title": "Diffusion of Cu through Mo₃Al, by Mo vacancies", "series": ["Cu in intermetallic compounds, on a host atom's site", "Guests in Mo₃Al, on the Mo site"], "method": "Plane-wave PAW DFT in our DFT code, in a neutral periodic cell of the ideal crystal, of fixed size, at 0 K, with no zero-point energy or spin–orbit coupling. The learned potential PET-MAD-S 1.6 proposed starting structures, and gives none of the values. r²SCAN relaxed them with quicker settings: a 2×2×2 k-mesh, a smearing of 0.2 eV, coarser grids, larger cores for a host's late metals, and plane waves that fade out around 390 eV. r²SCAN's energies are single points at those structures, on a 5×5×5 mesh (interpolated from a coarser one) with that cutoff at 450 eV and a search for lower electronic and magnetic states, and are extrapolated from a smearing of 0.1 eV to none. PBEsol, RPBE and optB86b-vdW gave single points on the coarse mesh, with spin only where r²SCAN has moments and with those structures stretched to each one's own lattice, and take r²SCAN's correction for the mesh.", "search": "The potential found 10 forms and tried 60 paths between them. r²SCAN then made 11 relaxations, screened the saddles that could matter by single points, and made 3 climbing-image elastic bands, from bent starts. No saddle's vibrations were calculated. The search allows one vacancy, within 4.7 Å of the guest, and at most one host atom on a wrong site, so it leaves out clusters of vacancies. This is diffusion through the perfect lattice, while in a real film grain boundaries are often much faster.", "definitions": "The migration barrier is the highest saddle of the lowest path found on which the guest can travel without end, over the defect's lowest form. The pair has to travel as a whole, so the vacancy must also get round the guest, or leave it and come back. A binding energy is positive where the two attract. The activation energies are the highest saddle over the lone guest on its site, with and without the cost of making the vacancy, and hold at low temperature while few guests are paired. But where a vacancy costs less than the binding energy, most guests on these sites are paired in equilibrium, so the one with equilibrium vacancies counts from the pair, and equals the migration barrier. Clusters aren't allowed for. A guest that prefers another sort of site has to pay that difference too. A removed host atom goes to a reservoir at either of two limits. Each is where the host meets that pure element (body-centred cubic Mo; face-centred cubic Al) or, if that comes first, where the other element's vacancies cost nothing. Each method has its own limits, which are named as in r²SCAN. These are outer bounds, which ignore antisites, the host's other compounds and any that the guest would form. A relaxation volume is by how much the defect would swell a free crystal, and directions are on the conventional cell's three axes.", "known_errors": "Against measurements, the main method's activation energies with equilibrium vacancies, taken at a pure element's chemical potential or midway between the two and not at these records' narrower limits, were 51% off on average (2.25 eV, and at worst 101% too high, for Mo in MoSi₂) for 10 cases in TiC, ZrC, NbC, NiAl, MoSi₂, TiSi₂, CoSi₂ and TiN, and 9 were too high. That misses our mark for the values. The other functionals erred alike. The cell's size and the search's limits explain a part. The rest, which wasn't tested, is probably that real samples are off stoichiometry, and diffuse by clusters of defects or along boundaries. So diffusion in a real film may be many decades faster. The barrier wasn't checked apart from the other terms. In tests, a final mesh 1.6 times as dense moved 9 barriers by 0.01 eV on average (0.4% of their size, and 0.03 eV at most), and 21 vacancies' formation energies by 0.03 eV on average (1.4% of their size, and 0.13 eV at most). Cells of twice the size moved 14 barriers by 0.09 eV on average (3.0% of their size, and 0.39 eV at most), and 12 vacancies' formation energies by 0.07 eV on average (2.3% of their size, and 0.29 eV at most). VASP in our DFT code's place moved 7 barriers by 0.01 eV on average (0.3% of their size, and 0.02 eV at most), and 4 vacancies' formation energies by 0.01 eV on average (0.3% of their size, and 0.02 eV at most). The search can miss a lower path or form. Of 53 routes that a test searched again, twice as hard and with other potentials, 4 ended with a saddle or a resting form over 0.1 eV lower, and 2 with one that much higher, by up to 23% of the barrier. Binding energies are less sure in proportion. The denser mesh moved 7 of them by 0.03 eV on average (9% of their size, and 0.06 eV at most), and the larger cells moved 10 by 0.04 eV (10%, and 0.14 eV at most).", "doubts": ["Some of these results are doubtful; see the notes after them."], "host": {"name": "Mo₃Al", "structure": "Cr₃Si type (A15)", "space_group": "Pm-3n (223)", "r²SCAN lattice constants, Å": [4.947, 4.947, 4.947], "r²SCAN bulk modulus, GPa": 235, "supercell": "128 sites, at least 13.99 Å from their images", "formation energy, eV per atom": {"r²SCAN": -0.26, "PBEsol": -0.24, "RPBE": -0.23, "optB86b-vdW": -0.23}, "r²SCAN mean Bader charges, e": {"Mo": -0.39, "Al": 1.18}, "r²SCAN chemical potentials, in eV from the pure elements'": {"Mo-rich": {"Mo": 0.0, "Al": -1.03}, "Al-rich": {"Mo": -0.34, "Al": 0.0}}}, "values": {"migration barrier, eV": {"r²SCAN": 3.17, "PBEsol": 3.16, "RPBE": 2.98, "optB86b-vdW": 3.05}, "vacancy's formation energy, eV": {"against pure Mo": {"r²SCAN": 3.36, "PBEsol": 3.35, "RPBE": 3.05, "optB86b-vdW": 3.2}, "Mo-rich": {"r²SCAN": 3.36, "PBEsol": 3.35, "RPBE": 3.05, "optB86b-vdW": 3.2}, "Al-rich": {"r²SCAN": 3.02, "PBEsol": 3.03, "RPBE": 2.74, "optB86b-vdW": 2.9}}, "activation energy with equilibrium vacancies, eV": {"Mo-rich": {"r²SCAN": 5.8, "PBEsol": 5.76, "RPBE": 5.31, "optB86b-vdW": 5.51}, "Al-rich": {"r²SCAN": 5.46, "PBEsol": 5.44, "RPBE": 5.0, "optB86b-vdW": 5.2}}, "binding energy of the lowest pair, eV": {"r²SCAN": 0.73, "PBEsol": 0.75, "RPBE": 0.73, "optB86b-vdW": 0.75}, "activation energy at a fixed concentration of vacancies, eV": {"r²SCAN": 2.44, "PBEsol": 2.41, "RPBE": 2.26, "optB86b-vdW": 2.3}, "r²SCAN binding energy of a pair 4.63 Å apart, partly with the quicker settings, eV": 0.01, "the path's highest hop that moves the guest": {"in which": "the guest moves 3.21 Å", "its top over the lowest pair, eV": {"r²SCAN": 1.79, "PBEsol": 1.8, "RPBE": 1.66, "optB86b-vdW": 1.7}}, "directions": "That barrier is for travel along [0 1 0] or any equivalent. A vacancy that goes further than 4.7 Å from the guest wasn't tried, and might open more directions at that barrier.", "migration barrier in all three dimensions (an upper bound), eV": {"r²SCAN": 3.3, "PBEsol": 3.33, "RPBE": 3.14, "optB86b-vdW": 3.19}, "agreement": "r²SCAN, PBEsol, RPBE and optB86b-vdW put the migration barrier from 2.98 to 3.17 eV, a spread of 6% of r²SCAN's value."}, "rates": {"about": "Each is log₁₀ of a rate in s⁻¹, as ν exp(−E/kT) with that functional's energy. ν is 4 THz, the frequency in a sine-shaped well of the limiting hop's r²SCAN height, length and mass. That leaves out the entropy and the number of equivalent hops, which can add two or more decades, and an error of 0.1 eV is 0.75 decades at 400 °C.", "one pair's passages over the highest saddle": {"100 °C": {"r²SCAN": -30.2, "PBEsol": -30.1, "RPBE": -27.7, "optB86b-vdW": -28.6}, "400 °C": {"r²SCAN": -11.2, "PBEsol": -11.1, "RPBE": -9.7, "optB86b-vdW": -10.2}, "800 °C": {"r²SCAN": -2.3, "PBEsol": -2.3, "RPBE": -1.4, "optB86b-vdW": -1.7}}}, "the lowest form, in r²SCAN": {"form": "The guest is on a site of Mo, 0.17 Å from its centre. Empty site: Mo (2.3 Å from the guest).", "guest's nearest atoms' distances, Å": {"Al": [2.6, 2.6, 2.8, 2.8], "Mo": [2.65, 3.01, 3.01, 3.01, 3.01, 3.09, 3.09, 3.09, 3.09]}, "guest's Bader charge, e": -0.47, "guest's Bader volume, Å³": 16.2, "guest's moment, μB": 0.0, "relaxation volume, Å³": -5.5, "atoms around the guest (x y z from it, Å)": "Al -1.11 0.00 -2.35; Al -1.11 0.00 2.36; Mo 2.65 0.00 0.01; Al 1.39 2.43 0.00; Al 1.39 -2.43 0.00; Mo -1.06 2.54 -1.22; Mo -1.06 2.54 1.23; Mo -1.06 -2.54 1.23; Mo -1.06 -2.54 -1.23; Mo 1.40 1.23 -2.46; Mo 1.40 -1.23 -2.46; Mo 1.41 -1.23 2.46; Mo 1.41 1.23 2.47"}, "the highest saddle, in r²SCAN": {"on a hop in which": "an atom of Mo moves 3.13 Å", "that atom's nearest atoms' distances, Å": {"Mo": [2.35, 2.67], "Al": [2.5, 2.52], "Cu": [2.51]}, "guest's nearest atoms' distances, Å": {"Al": [2.49, 2.61, 2.93, 3.01], "Mo": [2.51, 2.54, 2.77, 2.81, 2.89, 2.98, 3.13, 3.2]}, "guest's Bader charge, e": -0.72, "guest's Bader volume, Å³": 15.4, "guest's moment, μB": 0.0, "relaxation volume, Å³": -2.6, "atoms around the guest (x y z from it, Å)": "Al 1.28 2.13 -0.05; Mo -1.81 -1.60 -0.70; Mo 2.51 -0.37 -0.05; Al -1.24 -0.37 2.27; Mo -1.20 2.19 1.19; Mo -1.20 2.18 -1.29; Mo 1.26 0.90 2.44; Al -1.17 -0.22 -2.68; Mo 1.29 0.91 -2.53; Al 1.14 -2.79 -0.08; Mo 1.26 -1.58 2.40; Mo 1.24 -1.56 -2.51; Mo -1.30 -2.94 1.16"}, "path": {"about": "Energies here are r²SCAN's with the quicker settings, over form A, which is the lowest with the final ones. These hops can be repeated without end, and each round advances the guest by 2.47 Å along [0 1 0] on average.", "forms": {"A": {"energy, eV": 0.0, "form": "The guest is on a site of Mo, 0.17 Å from its centre. Empty site: Mo (2.3 Å from the guest)."}, "B": {"energy, eV": 0.3, "form": "The guest is on a site of Mo, 0.1 Å from its centre. Empty site: Mo (3.1 Å from the guest)."}}, "hops": [{"from": "A", "to": "B", "in which": "an atom of Mo moves 3.13 Å", "top, eV": 3.15}, {"from": "B", "to": "B", "in which": "the guest moves 3.21 Å", "top, eV": 1.8}, {"from": "B", "to": "A", "in which": "an atom of Mo moves 3.13 Å", "top, eV": 3.15}]}, "notes_on_the_results": {"doubts": ["A host atom's hop limits the path, and atoms can take wrong sites well under its top. Cycles with two host atoms on wrong sites weren't tried, so the barrier is an upper bound."]}, "run_times": ["r²SCAN relaxation of the perfect supercell, in our DFT code (128 atoms): 73 s on 16 vCPUs (AMD EPYC).", "r²SCAN single points at the full cutoff, on the fine mesh with a search for lower electronic states, and on the coarse mesh, in our DFT code, 7 runs (127 to 128 atoms): 38 to 61 s each on one H100.", "single points in PBEsol, RPBE, optB86b-vdW, in our DFT code, 4 runs (127 to 128 atoms): 11 to 34 s each on one H100.", "relaxations of a reference crystal or molecule in each functional, in our DFT code, 8 runs (1 to 8 atoms): 5 to 21 s each on 8 vCPUs (AMD EPYC).", "a search for forms and paths with the learned potential PET-MAD-S 1.6, which only proposes structures (127 atoms): 913 s on 8 vCPUs (AMD EPYC).", "a stretch of the search for the lowest path, which is many r²SCAN relaxations and elastic bands, in our DFT code (127 atoms): 139 s on one H100.", "a search for single sites' forms with the learned potential PET-MAD-S 1.6, which only proposes structures, 2 runs (127 to 128 atoms): 144 to 300 s each on 4 vCPUs (AMD EPYC).", "r²SCAN relaxations of one site, in our DFT code, 2 runs (127 to 128 atoms): 100 to 239 s each on 8 vCPUs (AMD EPYC)."]}